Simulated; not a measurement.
{"property": "migration barrier of a dopant or an impurity", "host": "Ge", "host_structure": "diamond-cubic", "guest": "Ni", "defect": "interstitial Ni", "charge": 0, "unpaired_electrons": 0, "choice_of_charge": "A rough first look in r²SCAN tried the charges +2, +1 and 0, and set aside +2 and +1, for which it had no lowest form that held its carriers. This one was taken as the only one left. It needn't be the stable one at a given Fermi level.", "definition": "The highest point of the lowest path that was found on which the guest can travel without end in at least one direction, counted from the defect's lowest form (a form is a relaxed local minimum), at a fixed charge and spin. As for diffusion in equilibrium, the path needn't pass through that form, though a guest that starts there has to get out of it first. The guest may take a host atom's site while that atom stays beside it (within 3.3 Å for the lowest form, unless the path has a lower one, and about 4.7 Å on the way, or 0.3 Å more in the larger cell). It leaves out the energy to form the defect, and any trapping at others.", "method": "Plane-wave PAW DFT in our DFT code, on the host's r²SCAN lattice, with the supercell fixed and all atoms free. Forms were relaxed from many starts and joined by climbing-image elastic bands, in r²SCAN at 420 eV, in 64 sites with 2×2×2 k-points. The search then went on from its low forms and hops in 216 sites with one mean-value k-point. In all it took 38 relaxations and 13 bands in r²SCAN. r²SCAN's barrier is from single points on the deciding structures, at 520 eV with 2×2×2 k-points. HSE06's adds to each of those the change from r²SCAN to HSE06 in the 64-site cell, where both relaxed the forms and the bands. HSE06 had no search of its own. The barrier has no spin polarisation. Single points at 420 eV, with the searches' k-points, then tested the lowest form and the highest saddle against r²SCAN's triplet and, if that lay under 2.5 eV above, against a start with opposite spins. Warnings about magnetism can come from those. There is no zero-point, thermal, spin–orbit or added dispersion term.", "known_errors": "Against measured barriers of interstitials, r²SCAN missed 13 in covalent semiconductors, mostly silicon, by 0.11 eV on average (at worst 0.75 too low); 5 of H, Li and He in TiO₂, SnO₂ and In₂O₃ by 0.42 eV on average (at worst 1.15 too low); and 10 loosely measured ones, most in nitrides, by 0.43 eV on average (at worst 1.15 too low). HSE06 did about as well. None was of a halogen or in HfO₂, ZrO₂ or Al₂O₃, and a measured barrier can include trapping or be along a harder direction. The search can miss a lower form or path. A second one, with other random starts and twice the effort, moved 3 of 97 barriers by over 0.1 eV. VASP, on the same structures, came within 0.02 eV of 18 r²SCAN barriers of closed-shell defects in hosts with a gap, on average, and 0.11 at worst.", "migration_barrier_eV": {"r2SCAN": 0.33, "HSE06": 0.31}, "r2SCAN_barrier_is_for_travel": "in all three dimensions", "directions": {"about": "These are r²SCAN's as relaxed, and those by extent count from form A. Directions and planes are in the conventional cell, and stand for their equivalents, which together may span more dimensions than one path does. All but the lowest had a lighter search, and so are upper bounds.", "r2SCAN_barriers_by_extent_of_travel_eV": {"in all three dimensions": 0.28}}, "path": {"about": "Structures and energies here are r²SCAN's as relaxed, before the final single points, and energies count from form A. A letter stands for all of a form's copies by symmetry, and a hop may be taken either way. Up to five of the lowest forms are listed, with those on the path. Other atoms than those named may lie well off their sites.", "forms": {"A": {"r2SCAN_energy_eV": 0.0, "is": "Ni between the sites. Nearest to the guest are 6 Ge at 2.41 Å."}}, "hops": [{"hop": 1, "between": ["A", "A"], "largest_moves": "Ni by 2.0 Å", "r2SCAN_energies_along_it_eV": [-0.06, 0.06, 0.28, 0.17, 0.04, 0.0], "is_the_highest": true}], "a_sequence_of_hops_that_repeats": [1], "at_the_highest_saddle": "Nearest to the guest are 1 Ge at 2.29 Å and 6 Ge at 2.49 to 2.71 Å."}, "r2SCAN_as_relaxed_by_sites_in_the_supercell_eV": {"64": 0.33, "216": 0.28, "64, for the larger cell's form and saddle": 0.33}, "structures": {"about": "The cells are the host's r²SCAN ones. The atoms are those within 4.5 Å of the guest, in Å from it, as r²SCAN relaxed them. The saddle needn't lie beside the lowest form.", "space_group": "Fd-3m (227)", "conventional_cell_ang": [[5.675, 0.0, 0.0], [0.0, 5.675, 0.0], [0.0, 0.0, 5.675]], "supercell_ang": [[0.0, -17.025, 0.0], [-17.025, 0.0, 0.0], [0.0, 0.0, -17.025]], "lowest_form": ["Ni 0.00 0.00 0.00", "Ge -2.18 -0.72 0.72", "Ge 0.72 -0.72 -2.18", "Ge 0.72 2.18 0.72", "Ge -0.71 -2.19 -0.71", "Ge -0.71 0.71 2.19", "Ge 2.19 0.71 -0.71", "Ge -2.11 2.11 -2.11", "Ge 2.12 -2.12 2.12", "Ge -3.57 0.71 -0.71", "Ge -0.71 3.57 -0.71", "Ge -0.71 0.71 -3.57", "Ge 0.72 -3.58 0.72", "Ge 0.72 -0.72 3.58", "Ge 3.58 -0.72 0.72"], "highest_saddle": ["Ni 0.00 0.00 0.00", "Ge 1.35 1.42 1.19", "Ge -1.62 -1.56 1.06", "Ge -0.16 -0.10 2.49", "Ge 1.19 -1.54 -1.74", "Ge 2.63 -0.10 -0.31", "Ge -1.58 1.24 -1.73", "Ge -0.16 2.69 -0.31", "Ge -0.21 -3.00 -0.35", "Ge -3.06 -0.15 -0.35", "Ge -0.20 -0.15 -3.21", "Ge 1.23 -1.55 3.91", "Ge -1.61 1.28 3.90", "Ge 4.05 -1.55 1.08"]}, "warnings_in_any_run_including_those_set_aside": {"cutoff_below_recommended": "The cutoff of 420 eV is below the recommended 500 eV.", "lost_moment": "An atom or the cell lost its initial magnetic moment.", "neb_end_point": "The first end point has a residual force of 0.0699 eV/Å, so the barrier from this end point is underestimated."}, "run_times": ["a first look at one charge, with several r²SCAN relaxations side by side, in our DFT code (65 atoms): 621 s on 16 vCPUs (AMD EPYC).", "a stretch of the search, which is many r²SCAN relaxations and elastic bands, in our DFT code (65 atoms): 4,095 s on 16 vCPUs (AMD EPYC).", "r²SCAN single point, in our DFT code, 2 runs (65 atoms): 86 to 101 s each on 16 vCPUs (AMD EPYC).", "a stretch of the search, which is many r²SCAN relaxations and elastic bands, in our DFT code (217 atoms): 1,978 s on 32 vCPUs (AMD EPYC).", "r²SCAN single point, at the higher cutoff and on the finer mesh, in our DFT code, 2 runs (217 atoms): 605 to 653 s each on 16 vCPUs (AMD EPYC).", "relaxations in r²SCAN and then in HSE06, in our DFT code (65 atoms): 327 s on 16 vCPUs (AMD EPYC).", "elastic bands in r²SCAN and then in HSE06, with their ends' relaxations, in our DFT code (65 atoms): 1,630 s on 16 vCPUs (AMD EPYC).", "HSE06 single point, in our DFT code (65 atoms): 302 s on 16 vCPUs (AMD EPYC).", "r²SCAN single points that test a closed shell against spin-polarised states, in our DFT code (217 atoms): 1,037 s on 32 vCPUs (AMD EPYC).", "r²SCAN and HSE06 single points that test a closed shell against spin-polarised states, in our DFT code, 2 runs (65 atoms): 1,909 to 2,435 s each on 16 vCPUs (AMD EPYC, Intel Xeon)."]}